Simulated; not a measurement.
{"formula": "ZrGeSb", "space_group": "P4/nmm", "property": "phonon spectrum", "method": {"name": "harmonic phonons by finite displacements in r²SCAN", "program": "The DFT code for the forces and phonopy 4.13 for the interpolation, with our own scripts for the force constants and sums", "known_error": "In our tests on crystals that r²SCAN makes metals without moments, the entropy at 298 K was typically 2% from the measured one and at worst 13% too low (13 crystals), the highest optical frequency at Γ, without any longitudinal shift, typically 4% and at worst 14% (14), and the zone's boundary wasn't tested."}, "notes": ["The force constants are from frozen waves at 6 distinct wavevectors, on a superlattice that is at least 7 Å across.", "The electrons are smeared by 0.15 eV, which weakens any anomaly that comes from the Fermi surface.", "On a superlattice under 10 Å across the displacements may be off by 5% or more, since it has few of the long waves on which they rest.", "The sums over the modes are given whether or not the crystal survives to each temperature, and leave out anharmonicity, thermal expansion and the electrons' part.", "The k-points can move a metal's low modes far: in our tests a denser mesh raised one by half in one metal, and made a large imaginary one real in another.", "An instability that the Fermi surface causes between the calculated wavevectors could be missed, as could a weak one to a uniform strain.", "The Debye temperature is that of a Debye spectrum with the same mean frequency, and can lie far from the usual one, which rests on the sound waves.", "The dispersion's lines are in the reciprocal axes of the conventional cell, and run from Γ up to the wave that doubles the primitive cell. A point with * is interpolated, which is least sure for the lowest branches, and can make a real mode imaginary. On a superlattice under 10 Å across, a low mode with * can be off by half or more, as one was in our test of HfVGe.", "The values leave out spin–orbit coupling."], "structure": {"origin_choice": 2, "cell": {"a": 3.822, "c": 8.7}, "sites": [["Zr", "2c", 0.25, 0.25, 0.2494], ["Ge", "2a", 0.75, 0.25, 0], ["Sb", "2c", 0.25, 0.25, 0.6107]], "relaxed_in": "r²SCAN", "starting_structure": "a calculated one from the Materials Project"}, "values": {"has_imaginary_modes": false, "highest_frequency_cm-1": 218, "optical_frequencies_at_gamma_cm-1": [97, 97, 99, 99, 133, 135, 156, 165, 165, 195, 198, 198, 202, 202, 213], "frequencies_at_zone_boundary_cm-1": {"Z": [56, 56, 61, 61, 86, 100, 111, 111, 138, 155, 163, 163, 191, 198, 198, 203, 203, 218], "R": [91, 91, 121, 121, 123, 123, 144, 144, 153, 153, 173, 173, 187, 187, 189, 189, 212, 212], "X": [92, 92, 116, 116, 123, 123, 142, 142, 161, 161, 171, 171, 186, 186, 191, 191, 214, 214], "M": [102, 102, 103, 103, 105, 105, 123, 123, 161, 161, 163, 163, 190, 190, 204, 204, 208, 208], "A": [104, 104, 105, 105, 107, 107, 119, 119, 161, 161, 167, 167, 199, 199, 206, 206, 209, 209]}, "dispersion_cm-1": {"(ζ, 0, 0)": {"ζ = 0": [0, 0, 0, 97, 97, 99, 99, 133, 135, 156, 165, 165, 195, 197, 197, 202, 202, 213], "ζ = 1/8*": [30, 39, 57, 97, 99, 107, 107, 131, 136, 157, 166, 168, 194, 196, 197, 199, 201, 214], "ζ = 1/4*": [59, 76, 96, 105, 106, 117, 124, 128, 145, 156, 165, 173, 193, 194, 194, 195, 201, 217], "ζ = 3/8*": [80, 100, 104, 107, 116, 126, 136, 148, 157, 158, 158, 172, 189, 189, 193, 193, 207, 217], "ζ = 1/2": [92, 92, 116, 116, 123, 123, 142, 142, 161, 161, 171, 171, 186, 186, 191, 191, 214, 214]}, "(ζ, ζ, 0)": {"ζ = 0": [0, 0, 0, 97, 97, 99, 99, 133, 135, 156, 165, 165, 195, 197, 197, 202, 202, 213], "ζ = 1/8*": [43, 53, 78, 98, 102, 109, 116, 128, 139, 158, 163, 171, 192, 193, 199, 199, 201, 215], "ζ = 1/4*": [78, 87, 104, 111, 115, 119, 129, 141, 148, 150, 160, 170, 182, 193, 201, 202, 203, 215], "ζ = 3/8*": [97, 99, 105, 113, 115, 119, 123, 127, 145, 161, 163, 173, 182, 194, 197, 203, 208, 212], "ζ = 1/2": [102, 102, 103, 103, 105, 105, 123, 123, 161, 161, 163, 163, 190, 190, 204, 204, 208, 208]}, "(0, 0, ζ)": {"ζ = 0": [0, 0, 0, 97, 97, 99, 99, 133, 135, 156, 165, 165, 195, 197, 197, 202, 202, 213], "ζ = 1/8*": [16, 16, 26, 91, 91, 104, 104, 130, 136, 156, 164, 164, 194, 197, 197, 202, 202, 214], "ζ = 1/4*": [31, 31, 50, 82, 82, 108, 108, 122, 137, 155, 164, 164, 193, 197, 197, 202, 202, 216], "ζ = 3/8*": [45, 45, 71, 71, 72, 110, 110, 111, 138, 155, 163, 163, 192, 198, 198, 203, 203, 217], "ζ = 1/2": [56, 56, 61, 61, 86, 100, 111, 111, 138, 155, 163, 163, 191, 198, 198, 203, 203, 218]}}, "density_of_states": {"bin_width_cm-1": 20, "percent_of_modes": [0, 0, 1, 3, 9, 17, 14, 13, 11, 19, 14]}, "mean_frequency_cm-1": 150, "mean_frequency_by_element_cm-1": {"Zr": 175, "Ge": 154, "Sb": 121}, "debye_temperature_of_the_mean_frequency_K": 288, "widest_gap_cm-1": 0, "zero_point_energy_meV_per_atom": 27.9, "vibrational_free_energy_meV_per_atom": {"50 K": 28, "100 K": 24, "200 K": 4, "298 K": -27, "600 K": -165, "1000 K": -408}, "vibrational_entropy_J_per_K_mol_atoms": {"50 K": 2.9, "100 K": 11.4, "200 K": 25.4, "298 K": 34.7, "600 K": 51.7, "1000 K": 64.4}, "isochoric_heat_capacity_J_per_K_mol_atoms": {"50 K": 7.4, "100 K": 17.0, "200 K": 22.5, "298 K": 23.8, "600 K": 24.7, "1000 K": 24.8}, "isochoric_specific_heat_at_298_K_J_per_g_K": 0.25, "mean_on_site_force_constant_N_per_m": {"Zr": 174, "Ge": 106, "Sb": 115}, "rms_displacement_along_one_axis_at_298_K_Å": {"Zr": 0.062, "Ge": 0.074, "Sb": 0.073}, "rms_displacement_along_one_axis_at_0_K_Å": {"Zr": 0.034, "Ge": 0.04, "Sb": 0.035}, "rms_displacement_by_axis_at_298_K_Å": {"Zr": {"c": 0.062, "perpendicular to c": 0.062}, "Ge": {"c": 0.072, "perpendicular to c": 0.075}, "Sb": {"c": 0.082, "perpendicular to c": 0.068}}}, "ground_state": {"method": "r²SCAN", "program": "dft", "energy_above_hull_meV_per_atom": 2, "magnetic_order": "none"}, "notes_on_the_results": {"notes": ["The zone's boundary is listed only where a wave doubles the cell. The softest mode there has 54% of its kinetic energy on Ge, 23% on Sb and 22% on Zr, and moves the atoms mostly perpendicular to c. Ge moves furthest.", "The spectrum has no gap wider than 6 cm⁻¹."]}, "run_times": {"this_property": ["r²SCAN single point (6 atoms, 800 k-points): 18 s on 4 vCPUs (AMD EPYC).", "r²SCAN single point, 19 runs: from 12 s (6 atoms, 800 k-points) to 48 s (12 atoms, 400 k-points) on 16 vCPUs (AMD EPYC), summing to 9.6 min.", "phonopy, phonon spectrum and thermal properties from given force constants (6 atoms): 2 s on 4 vCPUs (AMD EPYC).", "phonopy, phonon density of states from given force constants (6 atoms): 1 s on 4 vCPUs (AMD EPYC).", "phonopy, phonon dispersion from given force constants (6 atoms): 2 s on 4 vCPUs (AMD EPYC).", "Together these used 2.6 vCPU-hours."]}}